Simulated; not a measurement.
{"material": "LaH₂ on 6H-SiC(000-1)", "family": "contacts to silicon carbide", "design": {"semiconductor": "6H-SiC", "face": "(000-1)", "contact": "LaH2"}, "name": "LaH₂ on 6H-SiC(000-1)", "semiconductor": "6H-SiC", "semiconductor_face": "(000-1)", "contact": "LaH2", "contact_structure": "relaxed from COD 1538926", "contact_space_group": "Fm-3m", "spin": "none, so any magnetic order is left out", "terminating_element": null, "segregated_element": null, "method": "Periodic cells of alternating semiconductor and contact, each with two interfaces and its own orientation of the contact, which takes the strain. The learned potential PET-MAD chose each cell's endings and arrangement. Our DFT code then relaxed all but the semiconductor's middle in r²SCAN (PAW, 480 eV). A barrier joins r²SCAN's Fermi level to the bulk's HSE06 band edges through the electrostatic potential in that middle, with spin–orbit coupling in the valence edge. It is the named face's, and the interface energy is the mean of that face's and the opposite one's. The interface energy is against the bulk semiconductor and the strained contact, whose strain energy is the learned potential's, at the chemical potentials given, which are in the middle of any range that is left free, and against the pure element for any added atoms. That with no reservoir has each cell at the potentials that favour it least, of those that the two crystals allow. A relaxation has settled once its forces are under 0.12 eV/Å and the next step promises under 0.03 eV, or once they are under 0.35 eV/Å and two steps have gained under 0.03 eV.", "check_against_measurements": {"summary": "This method failed its comparison with measurements on such contacts. Against 8 published barriers of cleanly laid or reacted contacts on bare 6H-SiC, it was 0.39 eV off (root mean square), and 0.18 eV too high on average. Seven more, on oxygen-covered 3C-SiC, were 0.71 eV too low. Over all 15, the difference between two contacts was 0.51 eV off, which is worse than the 0.41 eV of predicting none, and had the right sign in only 12 of 23 pairs that differ by 0.2 eV or more. Most compounds, and interface energies, are unchecked. The calculated gaps are 0.11 to 0.14 eV under the measured ones in Hara's thesis (Kyoto University). So these values are this method's, and aren't known to be a real contact's.", "properties": {}}, "notes": ["with one cell, the barrier is that of the arrangement found, and another search could give a different one", "on this polar face the barrier is rough, as the potential's slope in the semiconductor's middle is followed in a straight line to the face", "every interface is clean and at 0 K; the search lets the outer 3 to 4 Å of each crystal mix, which for a reactive metal can take up most or all of the contact, as that may be only 11 Å thick", "the search is short and can miss the lowest arrangement, and the barriers have no image lowering or band bending", "the k-mesh is shifted to leave out the zone's centre, so states at a band's very edge aren't sampled; a negative barrier means that the Fermi level lies in the band, and its size is rough", "VASP supplied the band edges' small steps from the k-mesh to the true extrema, and the spin–orbit shift", "the search could add or remove outer atoms, so the element that meets the contact needn't be the one that usually ends this face"], "electron_barrier_eV": 2.18, "hole_barrier_eV": 0.73, "hse06_band_gap_eV": 2.91, "interface_energy_J_per_m2": 1.64, "interface_energy_with_no_reservoir_J_per_m2": 2.33, "values_are": "means over the cells", "cells_without_a_result": 0, "barrier_standard_error_eV": 0.27, "barrier_standard_error_is": "from the 0.27 eV by which such a contact's cells usually scatter", "chemical_potentials_against_the_elements_eV": {"Si": -0.36, "C": -0.36, "La": -1.11, "H": -0.56}, "cells": [{"contact_face": "(111)", "contact_strains_percent": [1.6, 1.6], "area_angstrom2": 57.4, "formula": "C63H31La11Si63", "electron_barrier_eV": 2.18, "hole_barrier_eV": 0.73, "interface_energy_J_per_m2": 1.64, "rough_electron_barrier_at_the_opposite_face_eV": 1.26, "k_mesh": [4, 4, 1], "largest_force_eV_per_angstrom": 0.26, "relaxation_settled": true, "thickest_mixed_layer_angstrom": 0.0, "contact_atoms": 42, "contact_atoms_over_3.6_angstrom_from_the_semiconductors": 23, "structure_from_the_learned_potential": {"lattice_angstrom": [[6.153, 5.329, 0.0], [-7.692, 2.664, 0.0], [1.365, 2.108, 32.245]], "species": ["H", "H", "H", "H", "H", "H", "H", "H", "La", "H", "La", "La", "La", "H", "H", "H", "Si", "Si", "Si", "Si", "Si", "Si", "Si", "C", "C", "C", "C", "C", "C", "C", "Si", "Si", "Si", "Si", "Si", "Si", "Si", "C", "C", "C", "C", "C", "C", "C", "Si", "Si", "Si", "Si", "Si", "Si", "Si", "C", "C", "C", "C", "C", "C", "C", "Si", "Si", "Si", "Si", "Si", "Si", "Si", "C", "C", "C", "C", "C", "C", "C", "Si", "Si", "Si", "Si", "Si", "Si", "Si", "C", "C", "C", "C", "C", "C", "C", "Si", "Si", "Si", "Si", "Si", "Si", "Si", "C", "C", "C", "C", "C", "C", "C", "Si", "Si", "Si", "Si", "Si", "Si", "Si", "C", "C", "C", "C", "C", "C", "C", "Si", "Si", "Si", "Si", "Si", "Si", "Si", "C", "C", "C", "C", "C", "C", "C", "Si", "Si", "Si", "Si", "Si", "Si", "Si", "C", "C", "C", "C", "C", "C", "C", "H", "H", "La", "La", "La", "H", "H", "H", "H", "H", "H", "H", "H", "H", "La", "La", "La", "La", "H", "H", "H", "H", "H", "H", "H", "H"], "cartesian_positions_angstrom": [[-4.397, 2.791, -17.607], [2.299, 4.834, -18.43], [-1.925, 2.647, -17.36], [2.975, 3.567, -16.531], [0.038, 7.0, -14.179], [3.957, 5.66, -14.084], [-3.12, 4.352, -13.912], [0.696, 3.252, -14.027], [-1.533, 2.537, -13.444], [3.072, 3.562, -13.395], [1.752, 5.577, -13.302], [-5.598, 3.989, -13.222], [-2.222, 6.522, -13.217], [0.089, 1.857, -11.823], [-1.439, 4.445, -11.878], [1.433, 4.077, -11.728], [0.005, 7.1, -10.545], [-3.058, 1.787, -10.501], [-4.56, 4.476, -10.424], [4.561, 4.473, -10.414], [0.009, 1.77, -10.269], [-1.547, 4.436, -10.291], [1.553, 4.393, -10.243], [1.541, 6.206, -9.855], [-6.124, 3.542, -9.822], [-1.543, 6.231, -9.834], [-3.069, 3.541, -9.749], [-1.54, 0.909, -9.752], [-0.008, 3.548, -9.714], [3.085, 3.547, -9.693], [1.542, 6.228, -7.908], [-6.142, 3.542, -7.891], [-1.542, 6.229, -7.895], [-3.07, 3.544, -7.861], [-1.545, 0.891, -7.862], [3.087, 3.548, -7.831], [-0.006, 3.552, -7.812], [-4.612, 2.661, -7.27], [0.005, 5.346, -7.268], [-7.69, 2.665, -7.269], [3.072, 5.336, -7.258], [-3.065, 5.324, -7.254], [1.541, 2.652, -7.246], [-1.538, 2.658, -7.239], [-4.615, 2.663, -5.36], [-3.071, 5.333, -5.35], [-1.542, 2.669, -5.346], [0.005, 5.345, -5.353], [0.009, 0.001, -5.358], [1.536, 2.658, -5.343], [3.08, 5.34, -5.352], [-6.147, 3.55, -4.723], [3.074, 3.558, -4.73], [-3.081, 3.554, -4.723], [-1.536, 6.22, -4.726], [-1.53, 0.892, -4.726], [-0.001, 3.562, -4.727], [1.545, 6.222, -4.724], [-6.153, 3.553, -2.831], [3.077, 3.553, -2.831], [-3.077, 3.553, -2.831], [-1.538, 6.217, -2.831], [-1.538, 0.888, -2.831], [0.0, 3.553, -2.831], [1.538, 6.217, -2.831], [0.0, 1.776, -2.204], [1.538, 4.441, -2.204], [-4.615, 4.441, -2.204], [4.615, 4.441, -2.204], [-3.077, 1.776, -2.204], [-1.538, 4.441, -2.204], [0.0, 7.105, -2.204], [0.0, 1.776, -0.317], [1.538, 4.441, -0.317], [-4.615, 4.441, -0.317], [4.615, 4.441, -0.317], [-3.077, 1.776, -0.317], [-1.538, 4.441, -0.317], [0.0, 7.105, -0.317], [-4.615, 2.664, 0.307], [-3.077, 5.329, 0.307], [-1.538, 2.664, 0.307], [0.0, 5.329, 0.307], [0.0, 0.0, 0.307], [1.538, 2.664, 0.307], [3.077, 5.329, 0.307], [-4.615, 2.664, 2.2], [-3.077, 5.329, 2.2], [-1.538, 2.664, 2.2], [0.0, 5.329, 2.2], [0.0, 0.0, 2.2], [1.538, 2.664, 2.2], [3.077, 5.329, 2.2], [0.0, 1.776, 2.831], [1.538, 4.441, 2.831], [-4.615, 4.441, 2.831], [4.615, 4.441, 2.831], [-3.077, 1.776, 2.831], [-1.538, 4.441, 2.831], [0.0, 7.105, 2.831], [-0.004, 1.776, 4.723], [1.538, 4.441, 4.724], [-4.617, 4.439, 4.725], [4.625, 4.44, 4.726], [-3.074, 1.781, 4.728], [-1.545, 4.438, 4.726], [0.0, 7.104, 4.723], [-6.159, 3.549, 5.344], [3.08, 3.554, 5.336], [-3.084, 3.554, 5.359], [-1.531, 6.213, 5.354], [-1.538, 0.886, 5.353], [-0.004, 3.555, 5.341], [1.538, 6.219, 5.344], [3.09, 3.554, 7.233], [-6.157, 3.535, 7.24], [-1.534, 0.888, 7.252], [0.009, 3.555, 7.238], [-3.061, 3.558, 7.26], [1.55, 6.218, 7.241], [-1.519, 6.218, 7.257], [1.544, 2.653, 7.817], [-3.06, 5.341, 7.861], [-4.61, 2.665, 7.864], [-1.52, 2.667, 7.864], [-1.538, 7.986, 7.882], [3.08, 5.327, 7.86], [0.021, 5.329, 7.882], [1.516, 2.642, 9.703], [-3.102, 5.373, 9.776], [-4.574, 2.736, 9.771], [3.097, 5.265, 9.752], [-1.533, 2.673, 9.778], [-1.517, 7.976, 9.81], [-0.027, 5.291, 9.799], [-3.059, 3.579, 10.359], [-1.548, 0.878, 10.344], [1.558, 6.227, 10.339], [-0.008, 3.544, 10.431], [3.038, 3.527, 10.375], [-6.141, 3.569, 10.43], [-1.515, 6.209, 10.47], [1.808, 6.074, 11.407], [-1.565, 0.862, 11.444], [-2.063, 4.445, 12.421], [-5.974, 2.066, 12.521], [1.611, 3.127, 12.534], [-4.58, 4.052, 13.16], [1.216, 5.368, 13.263], [-1.759, 6.61, 13.489], [-0.561, 2.987, 13.398], [0.889, 1.186, 14.079], [-2.585, 3.958, 14.798], [1.275, 3.119, 15.276], [-4.129, 2.09, 14.142], [-3.087, -1.436, 14.223], [-4.856, 3.904, 15.536], [-0.902, 2.451, 15.604], [-1.905, 6.434, 15.826], [1.939, 5.432, 15.502], [-1.837, 1.298, 13.576], [0.032, 5.689, 16.841], [1.312, 2.86, 18.349], [-3.334, 2.146, 16.557], [1.77, -0.892, 15.078], [-2.084, 4.214, 17.264], [3.525, 3.405, 16.667], [0.557, 0.719, 16.586]]}, "structure_relaxed_in_r2scan": {"lattice_angstrom": [[6.153, 5.329, 0.0], [-7.692, 2.664, 0.0], [1.289, 2.091, 32.376]], "species": ["H", "H", "H", "H", "H", "H", "H", "H", "La", "H", "La", "La", "La", "H", "H", "H", "Si", "Si", "Si", "Si", "Si", "Si", "Si", "C", "C", "C", "C", "C", "C", "C", "Si", "Si", "Si", "Si", "Si", "Si", "Si", "C", "C", "C", "C", "C", "C", "C", "Si", "Si", "Si", "Si", "Si", "Si", "Si", "C", "C", "C", "C", "C", "C", "C", "Si", "Si", "Si", "Si", "Si", "Si", "Si", "C", "C", "C", "C", "C", "C", "C", "Si", "Si", "Si", "Si", "Si", "Si", "Si", "C", "C", "C", "C", "C", "C", "C", "Si", "Si", "Si", "Si", "Si", "Si", "Si", "C", "C", "C", "C", "C", "C", "C", "Si", "Si", "Si", "Si", "Si", "Si", "Si", "C", "C", "C", "C", "C", "C", "C", "Si", "Si", "Si", "Si", "Si", "Si", "Si", "C", "C", "C", "C", "C", "C", "C", "Si", "Si", "Si", "Si", "Si", "Si", "Si", "C", "C", "C", "C", "C", "C", "C", "H", "H", "La", "La", "La", "H", "H", "H", "H", "H", "H", "H", "H", "H", "La", "La", "La", "La", "H", "H", "H", "H", "H", "H", "H", "H"], "cartesian_positions_angstrom": [[-5.44, 4.102, -17.98], [3.088, 3.748, -18.704], [-1.629, 2.729, -15.781], [2.991, 3.629, -16.518], [-0.05, 7.166, -14.29], [3.774, 5.836, -14.308], [-3.147, 4.508, -14.211], [0.709, 3.126, -14.218], [-1.636, 2.672, -13.42], [3.0, 3.634, -13.539], [1.59, 5.598, -13.338], [-5.568, 4.028, -13.35], [-2.297, 6.597, -13.382], [0.032, 1.862, -11.819], [-1.539, 4.476, -11.815], [1.456, 4.021, -11.731], [-0.026, 7.11, -10.542], [-3.061, 1.788, -10.524], [-4.558, 4.463, -10.462], [4.558, 4.485, -10.487], [-0.007, 1.774, -10.263], [-1.564, 4.451, -10.261], [1.541, 4.383, -10.244], [1.53, 6.204, -9.858], [-6.141, 3.553, -9.804], [-1.554, 6.233, -9.791], [-3.074, 3.539, -9.742], [-1.545, 0.906, -9.753], [-0.024, 3.55, -9.706], [3.082, 3.55, -9.718], [1.538, 6.218, -7.91], [-6.149, 3.548, -7.893], [-1.543, 6.23, -7.889], [-3.078, 3.544, -7.864], [-1.548, 0.892, -7.87], [3.088, 3.547, -7.854], [-0.011, 3.549, -7.811], [-4.62, 2.656, -7.27], [0.001, 5.338, -7.256], [-7.692, 2.668, -7.259], [3.07, 5.333, -7.254], [-3.069, 5.325, -7.244], [1.54, 2.657, -7.242], [-1.546, 2.66, -7.222], [-4.618, 2.66, -5.359], [-3.073, 5.328, -5.35], [-1.542, 2.662, -5.339], [0.001, 5.334, -5.352], [0.0, -0.001, -5.357], [1.539, 2.659, -5.346], [3.074, 5.332, -5.354], [-6.153, 3.548, -4.724], [3.078, 3.553, -4.726], [-3.082, 3.551, -4.723], [-1.537, 6.218, -4.723], [-1.538, 0.886, -4.722], [-0.0, 3.554, -4.723], [1.538, 6.219, -4.724], [-6.153, 3.553, -2.831], [3.077, 3.553, -2.831], [-3.077, 3.553, -2.831], [-1.538, 6.217, -2.831], [-1.538, 0.888, -2.831], [0.0, 3.553, -2.831], [1.538, 6.217, -2.831], [0.0, 1.776, -2.204], [1.538, 4.441, -2.204], [-4.615, 4.441, -2.204], [4.615, 4.441, -2.204], [-3.077, 1.776, -2.204], [-1.538, 4.441, -2.204], [0.0, 7.105, -2.204], [0.0, 1.776, -0.317], [1.538, 4.441, -0.317], [-4.615, 4.441, -0.317], [4.615, 4.441, -0.317], [-3.077, 1.776, -0.317], [-1.538, 4.441, -0.317], [0.0, 7.105, -0.317], [-4.615, 2.664, 0.307], [-3.077, 5.329, 0.307], [-1.538, 2.664, 0.307], [0.0, 5.329, 0.307], [0.0, 0.0, 0.307], [1.538, 2.664, 0.307], [3.077, 5.329, 0.307], [-4.615, 2.664, 2.2], [-3.077, 5.329, 2.2], [-1.538, 2.664, 2.2], [0.0, 5.329, 2.2], [0.0, 0.0, 2.2], [1.538, 2.664, 2.2], [3.077, 5.329, 2.2], [0.0, 1.776, 2.831], [1.538, 4.441, 2.831], [-4.615, 4.441, 2.831], [4.615, 4.441, 2.831], [-3.077, 1.776, 2.831], [-1.538, 4.441, 2.831], [0.0, 7.105, 2.831], [0.005, 1.771, 4.723], [1.542, 4.436, 4.721], [-4.608, 4.433, 4.722], [4.624, 4.434, 4.721], [-3.07, 1.769, 4.725], [-1.534, 4.435, 4.723], [0.007, 7.098, 4.721], [-6.147, 3.543, 5.343], [3.083, 3.545, 5.336], [-3.071, 3.544, 5.351], [-1.528, 6.21, 5.346], [-1.529, 0.879, 5.348], [0.005, 3.548, 5.345], [1.545, 6.21, 5.349], [3.091, 3.543, 7.222], [-6.146, 3.531, 7.234], [-1.525, 0.878, 7.242], [0.003, 3.542, 7.238], [-3.061, 3.541, 7.249], [1.548, 6.203, 7.243], [-1.52, 6.209, 7.241], [1.548, 2.649, 7.827], [-3.06, 5.328, 7.847], [-4.61, 2.649, 7.866], [-1.524, 2.649, 7.864], [-1.524, 7.978, 7.872], [3.088, 5.311, 7.849], [0.015, 5.319, 7.875], [1.55, 2.625, 9.703], [-3.094, 5.353, 9.742], [-4.569, 2.722, 9.766], [3.101, 5.254, 9.739], [-1.52, 2.666, 9.783], [-1.523, 7.965, 9.783], [-0.019, 5.272, 9.787], [-3.054, 3.563, 10.356], [-1.542, 0.863, 10.326], [1.568, 6.209, 10.348], [0.016, 3.529, 10.422], [3.062, 3.513, 10.418], [-6.148, 3.557, 10.439], [-1.514, 6.193, 10.467], [1.874, 6.042, 11.4], [-1.562, 0.834, 11.421], [-2.386, 4.57, 12.467], [-6.032, 1.982, 12.399], [1.448, 3.173, 12.512], [-4.714, 4.028, 13.171], [-0.431, 4.973, 14.31], [-1.857, 6.735, 13.401], [-0.922, 2.885, 13.241], [0.787, 1.129, 14.107], [-2.605, 4.374, 15.145], [1.236, 3.164, 15.176], [-3.437, 2.268, 14.527], [-4.435, 0.138, 13.287], [-4.901, 3.987, 15.575], [-1.091, 2.546, 15.475], [-1.916, 6.553, 15.665], [1.978, 5.399, 15.586], [-1.664, 1.173, 13.324], [0.545, 6.966, 18.445], [1.155, 2.976, 18.476], [-3.429, 2.241, 16.682], [1.922, -0.871, 15.124], [-2.61, 4.483, 18.271], [3.527, 3.469, 16.641], [0.487, 0.86, 16.531]]}}], "notes_on_the_results": {"notes": ["the search could add or remove atoms at the chemical potentials given, as if from a reservoir, and the interface energy includes what that gained; had the two crystals been their only source, with pure elements left over, the same cells would give 2.33 J/m², or less if those elements reacted in turn"]}, "run_times": ["structure search with the learned potential PET-MAD (168 atoms): 755 s on 16 vCPUs (AMD EPYC).", "r²SCAN relaxation in our DFT code (168 atoms): 279 s on 16 vCPUs (Intel Xeon).", "r²SCAN single point in our DFT code (168 atoms): 205 s on 16 vCPUs (Intel Xeon)."]}